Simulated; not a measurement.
{"formula": "Ag3Al", "space_group": "Imm2", "property": "plasma frequency and Fermi velocity", "method": {"name": "r²SCAN", "program": "The DFT code and BoltzTraP2 26.3.1", "known_error": "In our tests on 28 metals, its plasma frequencies missed the measured ones by 13% in the median and were mostly too high, most of all in the magnets Fe and FeSn, at 1.7 and 2.6 times the measured."}, "notes": ["BoltzTraP2 interpolated the bands from 1178 irreducible k-points. The sums over the Fermi surface are at 300 K, without spin–orbit coupling. The plasma frequency is Drude's, unscreened. All electrons are taken to have one mean free path λ, which isn't calculated. Correlations that make electrons heavier are left out."], "structure": {"cell": {"a": 2.983, "b": 9.286, "c": 4.818}, "sites": [["Ag", "2a", 0, 0, 0], ["Ag", "4d", 0, 0.2389, 0.3881], ["Al", "2b", 0, 0.5, 0.0102]], "relaxed_in": "r²SCAN", "starting_structure": "a calculated one from the Alexandria database"}, "values": {"plasma_frequency_eV": 7.43, "rms_fermi_velocity_1e5_m_per_s": 11.8, "resistivity_times_mean_free_path_1e-16_ohm_m2": 10.9, "lowest_plasma_frequency_eV": 7.15, "highest_plasma_frequency_eV": 7.79, "resistivity_times_mean_free_path_along_best_axis_1e-16_ohm_m2": 9.61, "resistivity_times_mean_free_path_along_worst_axis_1e-16_ohm_m2": 12.7}, "ground_state": {"method": "r²SCAN", "program": "dft", "energy_above_hull_meV_per_atom": 25, "magnetic_order": "none"}, "notes_on_the_results": {"notes": ["The plasma frequency is 7.79 eV along a, 7.35 along c and 7.15 along b, with a root mean square of 7.43. On their own k-mesh, these sums have 0.25 states per eV and atom at the Fermi level.", "The resistivity times λ is 9.61 × 10⁻¹⁶ Ω m² along a, 10.8 along c and 12.7 along b, with a harmonic mean of 10.9.", "The remaining notes are on the crystal's structure and ground state.", "The crystal lies 25 meV per atom above another structure of this formula, one from the Materials Project in space group R3."]}, "run_times": {"this_property": ["r²SCAN single point with band energies, 4 runs (4 atoms, 648 k-points): from 19 s (bands at 188 k-points) to 34 s (bands at 320 k-points) on 4 vCPUs (Intel Xeon), summing to 1.9 min.", "r²SCAN single point with band energies (4 atoms, 648 k-points, bands at 1,178 k-points): 6 s on 16 vCPUs (AMD EPYC).", "BoltzTraP2, band interpolation and Boltzmann transport, 3 runs (4 atoms, 3 bands): from 10 s (188 irreducible k-points) to 10 s (1,178 irreducible k-points) on 4 vCPUs (AMD EPYC), summing to 30 s.", "Together these used 11 vCPU-minutes."]}}